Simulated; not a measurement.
{"formula": "MgMn2F6", "space_group": "P4_2/mnm", "property": "magnetocrystalline anisotropy and orbital moments", "method": {"name": "r²SCAN with spin–orbit coupling, in the projected form, by second variation, without the spins' canting", "program": "dft", "known_error": "On insulators with first-row d³ or high-spin d⁵ ions in our tests, it missed the measured anisotropy by up to 0.35 meV per magnetic atom. On eight of those in the DFT code, second variation missed by up to 0.13 meV, which was half of that crystal's measured value, and gave the wrong sign for one with a tiny anisotropy. r²SCAN has no unique form for spins that can tilt. On 60 random magnets with small cells, in the DFT code but with older PAW data and coarser k-meshes, the spin–orbit part in its multicollinear form, which we trust less, differed from the projected form's by a median of 21%, and had the other sign for 6."}, "notes": ["These values belong to the calculated collinear order, which may well not be the real one, and another order would have others.", "The anisotropy is for 0 K, and includes the dipolar energy.", "An element's sites are numbered as they come in the structure.", "The remaining notes are on the crystal's structure and ground state.", "In our tests on five chlorides and bromides, the gap in r²SCAN with a U was up to 1.5 eV too narrow. We have tested no fluoride, whose gap may be several eV too narrow.", "r²SCAN+U can choose the wrong magnetic order, or give one to a crystal that really has none."], "caution": "Some of these results are doubtful; see the notes after them.", "structure": {"cell": {"a": 4.803, "c": 9.665}, "sites": [["Mg", "2a", 0, 0, 0], ["Mn", "4e", 0, 0, 0.3338], ["F", "4f", 0.2934, 0.2934, 0], ["F", "8j", 0.3091, 0.3091, 0.3423]], "relaxed_in": "r²SCAN+U (U = 1.7 eV on Mn)", "starting_structure": "a guess, made by putting other elements into another crystal's structure, and relaxing or resizing it with learned potentials"}, "values": {"anisotropy_constant_MJ_per_m3": 0.071, "anisotropy_energy_meV_per_magnetic_atom": 0.025, "easy_axis": "c", "direction_is_clear_of_the_known_error": false}, "ground_state": {"method": "r²SCAN+U", "program": "dft", "energy_above_hull_meV_per_atom": 6, "magnetic_order": "antiferromagnetic"}, "notes_on_the_results": {"notes": ["In the calculated order, spins are parallel out to 3.21 Å, and opposed in all of the Mn–Mn pairs at 3.76 Å and in none at 4.80 Å. The real crystal's pattern can be another.", "Spin–orbit coupling is added to the collinear state by second variation. In r²SCAN the spin moments within atomic spheres are Mn ±4.24, F1 ±0.06 μB. This calculation leaves out the U, so its moments and gap differ from the ground state's. Without spin–orbit coupling, and on a rough k-mesh, the gap is about 3.4 eV.", "The easy axis comes out as c. Spins at right angles to it, along a, cost 0.0248 meV per magnetic atom more, so K = 0.071 MJ/m³. K is less than semilocal functionals usually miss by in an insulator, so which direction is easier isn't settled.", "In meV per magnetic atom, the energy along a less that along c is made of −0.0006 from spin–orbit coupling in second variation and +0.0254 from the dipolar fields between the atoms (without a sample's shape). Half the change in each element's spin–orbit energy is Mg +0.0001, Mn +0.0022, F −0.0026. That splits what two elements cause together equally between them, and would add up to the first part if second order were exact.", "Orbital moments projected on orthogonalised (Löwdin) atomic orbitals are all under 0.002 μB.", "The dipolar part is summed over the spin density of the run without spin–orbit coupling. It leaves out each atom's field on itself, taking an atom to be all the points that lie nearest to it. With touching spheres as the atoms, it would be +0.0190 meV per magnetic atom, in place of +0.0254.", "In its projected form, r²SCAN sees the spin density only along the direction that is being tested, so a tilt of the spins away from that direction has no exchange field. Symmetry lets the spins cant when they lie along some of these directions. The projected form leaves out the energy of that canting, which can exceed the whole anisotropy, and reverse its sign. Second variation in the multicollinear form, which includes canting but can also give an ion a false anisotropy, above all one of spin ½, would make the whole energy along a less that along c +0.0299 meV per magnetic atom, in place of +0.0248.", "The finest k-mesh has 600 points, with a smearing of 0.05 eV. The directions are compared by their free energies at that smearing. The PAW data and the cutoff, of 627 eV, are the defaults of the DFT code."]}, "run_times": {"this_property": ["r²SCAN single point (18 atoms, 75 k-points, spin-polarised): 23 s on 4 vCPUs (Intel Xeon).", "NumPy and SciPy, dipolar sum over the spin density: 21 s on 4 vCPUs (Intel Xeon).", "r²SCAN single point with force-theorem magnetic anisotropy, continued from the converged state, 2 runs (18 atoms, 75 k-points, 600-point k-mesh for the non-self-consistent bands, spin-polarised): 3.6 to 4.1 min each on 4 vCPUs (Intel Xeon).", "Together these used 34 vCPU-minutes."]}}